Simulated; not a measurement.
{"formula": "Ba4BiSbO", "space_group": "Cmcm", "property": "band gap under pressure", "method": {"name": "r²SCAN+rVV10, from cells of slightly less and more volume with the shape and atoms relaxed, at 0 K", "program": "dft", "known_error": "In our tests of r²SCAN on nine mostly stiff crystals without moments, the gap's dE/d ln V was on average 1.0 eV from the measured one and its dE/dP 7 meV per GPa, though a soft crystal's error per GPa can be many times that."}, "notes": ["The remaining notes are on the crystal's structure and ground state.", "The ground state's two gaps alone don't show whether spin–orbit coupling has inverted the bands.", "Without spin–orbit coupling, the gap in r²SCAN+rVV10 of a compound of Pb, Bi or Po can be far wider than the real one, as it is in PbTe and Bi₂Te₃.", "With spin–orbit coupling a gap in r²SCAN+rVV10 is usually too narrow, unless the bands are inverted, so it needn't be nearer the real one than the gap without."], "caution": "Some of these results are doubtful; see the notes after them.", "values": {"gap_slope_with_pressure_meV_per_GPa": -44.2, "gap_slope_with_log_volume_eV": 1.61, "least_direct_gap_slope_with_log_volume_eV": 1.61, "hydrostatic_bulk_modulus_GPa": 36.5}, "structure": {"cell": {"a": 7.437, "b": 18.436, "c": 7.442}, "sites": [["Ba", "4c", 0, 0.0743, 0.25], ["Ba", "4c", 0, 0.4157, 0.25], ["Ba", "8d", 0.25, 0.25, 0], ["Bi", "4c", 0, 0.6108, 0.25], ["Sb", "4c", 0, 0.8864, 0.25], ["O", "4c", 0, 0.2603, 0.25]], "relaxed_in": "r²SCAN+rVV10", "starting_structure": "a calculated one from the Alexandria database"}, "ground_state": {"method": "r²SCAN+rVV10", "program": "dft", "energy_above_hull_meV_per_atom": 7, "band_gap_eV": 0.87, "band_gap_with_spin_orbit_eV": 0.48, "magnetic_order": "none"}, "notes_on_the_results": {"notes": ["With 2% less and more volume (steps of 0.02 in ln V), and the shape and atoms relaxed, the pressure changes by +0.76 and −0.70 GPa, which is a bulk modulus of 36.5 GPa. Each 1% of volume changes a by 0.28%, b by 0.43% and c by 0.29%.", "The r²SCAN+rVV10 gap changes by −33 meV when squeezed and by +31 meV when stretched, so dE/d ln V is 1.61 eV and dE/dP is −44.2 meV per GPa.", "The gap stays direct, so the least direct gap has nearly the same slope.", "Spin–orbit coupling may invert the bands, and these values, which leave it out, could then be far off.", "The remaining notes are on the crystal's structure and ground state.", "The crystal lies 7 meV per atom above another structure of this formula, one from OQMD in space group I4mm."]}, "run_times": {"this_property": ["r²SCAN+rVV10 relaxation in a fixed cell, 6 runs (14 atoms, 72 k-points): from 8 s (1 step) to 24 s (4 steps) on 16 vCPUs (AMD EPYC), summing to 1.8 min.", "r²SCAN+rVV10 single point with band energies, 3 runs (14 atoms, 72 k-points, bands at 24 k-points): 9 to 19 s each on 16 vCPUs (AMD EPYC), summing to 38 s.", "Together these used 39 vCPU-minutes."]}}